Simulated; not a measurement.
{"formula": "CuHfSnS4", "space_group": "Imma", "property": "optical response and colour of a metal", "method": {"name": "r²SCAN", "program": "dft", "known_error": "In our tests on 21 metals, its reflectance near 633 nm missed the measured one by 4 percentage points in the median, but by 19 to 28 in copper, TiN and AuAl₂, and in an earlier test by 38 in VN."}, "notes": ["The spectrum is that of independent particles, without local fields or spin–orbit coupling. The free electrons' damping isn't calculated, but taken as 0.1 eV. The transitions between bands are smeared by 0.1 eV, and their lifetimes, which would smooth peaks and dips, are left out.", "A reflectance is a flat surface's at normal incidence, and the colour is that of its mirror reflection in daylight. They and ε are means over polarisations. The film is free-standing and has that mean ε, and the sunlight is AM1.5G. The sphere is far smaller than the wavelength, and a value for a range is a mean over photon energy. The dip is the lowest clear local minimum from 390 to 750 nm, and its place is only rough.", "The lowest plasmon is taken as the first energy at which ε₁ rises through zero with an ε₂ under 2, or under 5 if that zero is sharp. The strongest peak of energy loss can lie far higher."], "structure": {"cell": {"a": 7.352, "b": 7.432, "c": 10.743}, "sites": [["Cu", "4e", 0, 0.25, 0.6237], ["Hf", "4c", 0.25, 0.25, 0.25], ["Sn", "4a", 0, 0, 0], ["S", "8h", 0, 0.0085, 0.249], ["S", "8i", 0.2415, 0.25, 0.4856]], "relaxed_in": "r²SCAN", "starting_structure": "a calculated one from the Alexandria database"}, "values": {"unscreened_plasma_energy_of_free_electrons_eV": 2.46, "least_unscreened_plasma_energy_over_polarisations_eV": 1.88, "polarisation_of_plasmon_and_onset": "along c", "lowest_plasmon_eV": 0.9, "interband_onset_eV": null, "width_of_clear_window_above_plasmon_eV": 0.14, "reflectance_percent": {"450 nm": 28, "550 nm": 28, "633 nm": 35, "650 nm": 35}, "permittivity_at_633_nm": {"ε1": 7.5, "ε2": 9.2}, "dip_in_reflectance": {"wavelength_nm": 540, "reflectance_percent": 27}, "interband_ε2": {"0.5 eV": 3.8, "0.75 eV": 0.96, "1 eV": 0.86, "1.25 eV": 2.6, "1.5 eV": 5.6, "2 eV": 9.1, "3 eV": 7.3, "5 eV": 8.3}, "colour_CIELAB": {"L*": 62, "a*": 6, "b*": 2, "C*": 7}, "sunlight_absorbed_by_an_opaque_piece_percent": 68, "daylight_through_a_10_nm_film_percent": 51, "width_of_hyperbolic_range_eV": 0.09, "absorption_of_a_small_sphere_in_water_um2_per_um3": {"400 to 700 nm": 11, "700 to 1350 nm": 3.3}, "mean_interband_ε2_from_800_to_2500_nm": 2.3}, "ground_state": {"method": "r²SCAN", "program": "dft", "energy_above_hull_meV_per_atom": 61, "magnetic_order": "none"}, "notes_on_the_results": {"notes": ["The free electrons' plasma energy is 2.46 eV (1.9 along a, 2.2 along b and 3.1 along c). The plasmon is given for light polarised along c, where the crystal conducts best. With the transitions between bands, the lowest plasmon lies at 0.90 eV, where that polarisation's ε₁ rises through zero and ε₂, with the free electrons' part, is 1.7. By axis, the lowest plasmons are: 0.69 eV along a, none under 8 eV (a zero at 0.74 eV is too damped) along b and 0.90 eV along c.", "Up to 8 eV, the mean ε₂ of the transitions between bands has local peaks of 9.1 at 1.9 eV, 8.5 at 3.2 eV and 8.9 at 6.2 eV. For light polarised along c, the ε₂ of the transitions between bands is already over 1 at 0.3 eV, the lowest energy that is looked at, so no onset is given. But it falls under 1 higher up. Counting only energies below 5 eV, it stays there longest from 0.49 eV, and that stretch ends at 1.04 eV. It stays under 1 from the plasmon up to 1.04 eV, which is a clear window of 0.14 eV.", "At 633 nm, depending on the polarisation, it reflects 32% along a, 33% along b and 39% along c, a contrast of 8 points by the unrounded values.", "Between 0.5 and 5 eV, a small sphere of it in water absorbs with its most prominent peak at 0.81 eV, where its cross-section for each volume is 16 μm² per μm³ and ε is −3.3 + 2.1i for the polarisation that absorbs most. By 5 eV that cross-section has risen further, to 30. The sphere's plasmon needs ε₁ near −3.5 and a small ε₂.", "From 0.75 eV to 0.84 eV the crystal is hyperbolic: ε₁ is negative for one polarisation and positive for another, and in both larger in size than ε₂. The loss matters least at 0.78 eV, where ε is 2.9 + 1.4i along a, 1.2 + 2.7i along b and −4.6 + 2.3i along c. Its lower end is set by the positive ε₁, and just beyond it ε is 1.7 + 1.7i along a. Its upper end is set by the negative ε₁, and just beyond it ε is −1.7 + 1.8i along c."]}, "run_times": {"this_property": ["r²SCAN single point with independent-particle optics (14 atoms, 200 k-points, 100-point k-mesh for the optics, 178 bands, k·p interpolation between the k-points): 2.6 min on 4 vCPUs (Intel Xeon)."]}}